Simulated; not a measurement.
{"formula": "V2IrN", "space_group": "R-3m", "property": "Mössbauer parameters", "of": {"nucleus": "193Ir"}, "method": {"name": "r²SCAN", "program": "dft", "known_error": "These runs use's own PAW data, which differ from the ground state's."}, "notes": ["Spin–orbit coupling is left out, which can move the gradients at and beside Ir. In our tests it moved some heavy elements' by next to nothing, and Bi's in Bi₂Se₃ by over half."], "values": {"sites": {"Ir": {"isomer_shift_mm_per_s": 0.54, "quadrupole_splitting_mm_per_s": -2.12, "Vzz_1e21_V_per_m2": -13.8, "asymmetry": 0, "Vzz_axis": "along c"}}}, "structure": {"cell": {"a": 2.833, "c": 19.427}, "sites": [["V", "6c", 0, 0, 0.2229], ["Ir", "3a", 0, 0, 0], ["N", "3b", 0, 0, 0.5]], "relaxed_in": "r²SCAN", "starting_structure": "a calculated one from the Alexandria database"}, "ground_state": {"method": "r²SCAN", "program": "dft", "energy_above_hull_meV_per_atom": 64, "magnetic_order": "none"}, "notes_on_the_results": {"notes": ["The parameters are for atoms at rest. Velocities are for the γ ray of 73 keV. The splitting has the sign of eQVzz, for the ground level's tabulated quadrupole moment Q of +751 mb (Stone, IAEA, INDC(NDS)-0833, 2021).", "By Löwdin's projections in the DFT code, Ir's d orbitals hold 7.91 electrons, and dxy + dx²−y² − (dxz + dyz)/2 − dz² is −0.08, with z along the axis of Vzz. These counts move charge from anions to cations, so they compare only between sites with like neighbours, and to about 0.03 electron. A positive imbalance makes Vzz more positive, but uneven p orbitals, which aren't counted, often outweigh it.", "The isomer shift is against Ir metal, from the density at the nucleus by a straight line that is fitted to the measured shifts of 7 sites. So few sites make the known error itself unsure, and five of them are complex ions, which we calculated in salts of our own choice."]}, "run_times": {"this_property": ["r²SCAN single point with electric field gradients (4 atoms, 25,600 k-points): 76 s on 4 vCPUs (Intel Xeon).", "r²SCAN single point with electric field gradients on a coarser k-mesh as a check (4 atoms, 10,800 k-points): 31 s on 4 vCPUs (Intel Xeon).", "r²SCAN single point (4 atoms, 6,125 k-points): 30 s on 4 vCPUs (Intel Xeon).", "Together these used 9.1 vCPU-minutes."]}}